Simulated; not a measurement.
{"formula": "Hf3MnRu2", "space_group": "P4/mmm", "property": "altermagnetism and spin splitting", "method": {"name": "r²SCAN", "program": "dft", "known_error": "Its classing of a given order agreed with a second analysis for all 137 antiferromagnets in our tests, so it is as sure as the calculated order and structure."}, "notes": ["The values leave out spin–orbit coupling.", "The remaining notes are on the crystal's structure and ground state.", "r²SCAN can give a metal moments that are too large, or that the real one lacks, and can choose the wrong order."], "structure": {"cell": {"a": 3.222, "c": 9.752}, "sites": [["Hf", "1a", 0, 0, 0], ["Hf", "2g", 0, 0, 0.331], ["Mn", "1d", 0.5, 0.5, 0.5], ["Ru", "2h", 0.5, 0.5, 0.1651]], "relaxed_in": "r²SCAN", "starting_structure": "a calculated one from the Alexandria database"}, "values": {"is_altermagnet": false, "largest_spin_moment_within_a_sphere_μB": 2.7}, "ground_state": {"method": "r²SCAN", "program": "dft", "energy_above_hull_meV_per_atom": 49, "magnetic_order": "antiferromagnetic"}, "notes_on_the_results": {"notes": ["In the calculated order, spins are parallel out to 9.67 Å, and opposed in all of the Mn–Mn pairs at 9.75 Å and in none at 10.19 Å. The real crystal's pattern can be another.", "It isn't an altermagnet, since a translation takes one spin's atoms to the other's, which makes the two spins' bands the same at every k-point. None of the orders that were searched is one."]}}